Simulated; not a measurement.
{"material": "amorphous SiO₂/largely crystalline HfO₂ with an oxide layer of 50% Dy and 50% Lu", "family": "dipole layers between amorphous silica and largely crystalline hafnia", "design": {"dopant": "Lu", "codopant": "Dy", "share": 50}, "added_cations_1e14_per_cm2": {"Dy": 3.63, "Lu": 3.63}, "method": "Learned potentials made this structure. NEP89 quenched the two films, and PET-MAD relaxed them, and then, with every mass set to 25 u, melted the middle of the stack at 5000 K, held it at 3200 K for 4.5 ps, cooled it to 1400 K in 9 ps and then to 100 K, and relaxed it. r²SCAN in our DFT code at 500 eV (PAW, Γ point, dipole correction) then relaxed it for up to 12 steps, towards 0.12 eV/Å. Atoms tagged 0 stayed where the potentials put them, and those tagged 2 moved as one body. The undoped stacks' and crystalline oxides' values were calculated beforehand in our DFT code, with the same PAW files. A threshold shift is the vacuum step of a blank, which is the same stack with a layer of HfO₂, less this stack's. The learned potential is poor for open 4f shells, so it melted Y in place of Dy, and only the DFT relaxation tells the two apart. There Dy is trivalent, with its 4f electrons held in the core, so their levels are left out of the gap.", "check_against_measurements": "This method missed its check: for six elements, differences between mean shifts were 0.32 V off, where 0.25 was allowed and predicting no change gives 0.44. That supports a large change's direction, and not its size. The other quantities are unchecked. Measured with Dy alone, in other stacks: about −0.25 V from a 1 nm cap, of which an unknown share reached the interface (Van Elshocht et al., Journal of Vacuum Science and Technology B 27, 209, 2009). No measured shift was compared for Lu.", "limits": "There is no silicon channel, gate metal or fixed charge, and the layer was put at the interface by hand. The potentials have no explicit long-range electrostatics. PET-MAD's energies favour large dipoles more than r²SCAN's do, so it probably exaggerates differences between layers. The slab's free faces can set its gap. The melt's height is fixed by an assumed volume for each oxide, which the added thickness mostly repeats.", "note": "This is one small glass. Its step scatters from glass to glass by 0.6 to 1.2 V, depending on the layer, so only the mean of many is a prediction. A state's shares are as our DFT code divides it among the atoms, and another division would give other shares.", "caution": "Some of these results are doubtful; see the notes after them.", "zero_of_the_shifts": "The blank only adds HfO₂ to HfO₂, which should shift nothing, yet its vacuum step lies 0.26 ± 0.05 V from that of the stack with no layer, for an unknown cause. So the zero of these shifts is unsure by about that much, and those from the blank were mostly more negative than the measured ones.", "threshold_shift_of_all_cells_V": {"mean": -0.386, "standard_error": 0.072, "cells": 128, "mean_from_the_stack_with_no_layer": -0.121}, "r2SCAN": {"vacuum_step_hafnia_less_silica_eV": -1.003, "slab_gap_eV": 4.063, "highest_filled_state_shares": {"Si": 0.0, "O": 0.89, "Hf": 0.02, "Dy": 0.02, "Lu": 0.08}, "lowest_empty_state_shares": {"Si": 0.11, "O": 0.64, "Hf": 0.02, "Dy": 0.07, "Lu": 0.15}, "threshold_shift_V": -0.69, "largest_force_left_eV_per_angstrom": 0.753, "dopants": {"Dy": {"effective_coordination_number": 5.04, "oxygen_bond_angstrom": 2.226, "share_of_its_oxygens_on_Si": 0.24, "share_of_its_oxygens_on_Hf": 0.65}, "Lu": {"effective_coordination_number": 4.72, "oxygen_bond_angstrom": 2.161, "share_of_its_oxygens_on_Si": 0.41, "share_of_its_oxygens_on_Hf": 0.41}}, "Si_O_Si_bridges": 44, "oxygens_on_one_Si": 8, "O_O_bonds": 0}, "structure_from_the_learned_potentials": {"cell_angstrom": [10.5, 10.5, 29.0], "elements": "Si O O O O O Si O O O O O Si Si O Si O O O Si O O O Si O Si Si Si O O Si Si O Si Si Si O O O Si Si O Si O O Si O O O O O Si O Si O O O O Si O Si O Si O O O O O O O O O O O O O O O Hf Hf O O O O O Hf Hf Hf Hf O O O O O O O Hf O Hf Hf O Hf O Hf Hf O O O O O Hf O O O O O O Hf O O O Hf O O Hf Hf O Hf O O Hf O Hf Hf O Hf O O O O O O Hf Hf Dy O O O O O O O Lu Lu Dy O Lu Dy O Lu O Dy O O", "tags": "11011111001111111000010010000111011000100000100000101010101000101110011111122212122121211121221121222221222111211212211212111112221221221112221111111111111111111111", "positions_angstrom": [[0.109, 2.13, 11.618], [8.677, 6.465, 14.149], [5.498, 1.942, 7.724], [5.176, 9.049, 11.844], [5.343, 10.129, 14.488], [3.741, 7.983, 9.88], [2.682, 6.848, 9.366], [8.993, 0.047, 18.269], [8.62, 5.064, 6.625], [3.021, 6.167, 7.931], [4.027, 1.265, 12.468], [8.497, 7.329, 11.601], [5.224, 8.156, 10.493], [7.748, 1.568, 12.205], [2.406, 5.575, 15.571], [6.008, 9.573, 13.13], [7.057, 2.313, 10.894], [2.45, 4.68, 5.722], [6.457, 4.384, 7.953], [3.416, 8.642, 6.186], [3.221, 0.674, 7.364], [8.112, 5.974, 9.247], [1.993, 8.897, 6.981], [6.089, 3.212, 6.902], [7.049, 0.238, 12.682], [8.752, 9.887, 7.247], [2.376, 6.126, 6.416], [6.188, 8.374, 7.736], [5.011, 3.895, 5.899], [3.642, 1.555, 9.831], [3.535, 4.758, 11.651], [3.036, 1.801, 11.36], [9.232, 0.253, 5.947], [7.58, 6.312, 10.735], [8.576, 7.794, 13.186], [0.744, 7.982, 7.508], [3.233, 3.182, 7.717], [9.786, 8.64, 7.419], [1.212, 7.538, 9.062], [7.53, 5.58, 7.74], [8.826, 3.444, 6.526], [0.48, 1.343, 7.565], [0.002, 1.269, 6.005], [3.533, 9.895, 5.155], [2.915, 5.706, 10.492], [3.462, 3.5, 6.118], [7.404, 2.807, 6.054], [4.726, 8.61, 7.119], [8.807, 0.345, 8.566], [3.287, 2.171, 5.211], [9.221, 0.849, 15.451], [3.953, 1.818, 8.266], [1.5, 1.27, 11.725], [2.821, 0.724, 5.758], [10.438, 3.558, 12.314], [9.991, 2.781, 5.598], [6.748, 3.598, 18.468], [9.069, 2.975, 8.068], [6.59, 3.657, 11.72], [6.768, 6.92, 7.318], [9.789, 1.638, 8.625], [0.836, 6.633, 6.578], [3.662, 5.156, 14.634], [7.237, 9.408, 7.073], [4.05, 3.565, 14.654], [10.323, 2.087, 10.038], [7.278, 2.951, 13.144], [3.229, 7.18, 5.504], [1.272, 0.677, 5.244], [6.012, 6.756, 10.811], [9.32, 1.273, 12.244], [6.152, 8.766, 9.31], [9.026, 5.235, 20.098], [3.705, 5.312, 20.188], [9.024, 1.779, 20.214], [10.118, 5.277, 23.796], [2.061, 5.283, 23.835], [7.629, 3.535, 22.027], [2.71, 1.625, 18.239], [0.913, 0.027, 23.416], [7.03, 8.334, 13.597], [10.155, 3.526, 21.838], [2.062, 8.776, 23.835], [6.231, 5.456, 19.975], [4.863, 5.289, 23.777], [10.438, 0.063, 19.665], [3.493, 8.781, 22.3], [10.498, 3.396, 19.716], [2.225, 8.742, 17.935], [1.009, 8.732, 19.524], [4.864, 1.788, 23.778], [3.802, 8.767, 20.256], [10.155, 7.029, 21.839], [4.904, 7.033, 21.818], [3.661, 10.188, 18.198], [1.537, 3.41, 17.935], [8.746, 5.284, 22.323], [3.574, 7.113, 18.185], [8.746, 1.784, 22.322], [0.913, 7.029, 23.417], [7.631, 7.036, 22.027], [6.154, 0.037, 23.41], [4.863, 8.786, 23.774], [7.664, 5.425, 18.499], [0.915, 3.528, 23.417], [2.375, 0.029, 22.017], [4.903, 3.532, 21.822], [1.483, 1.235, 15.003], [9.058, 8.718, 20.157], [6.306, 8.768, 19.892], [6.156, 3.536, 23.41], [9.33, 3.141, 18.076], [4.004, 1.838, 16.722], [7.303, 5.286, 23.84], [1.093, 1.732, 19.918], [2.378, 3.532, 22.02], [10.118, 8.785, 23.794], [7.695, 1.741, 18.513], [1.192, 0.283, 17.847], [2.065, 1.778, 23.835], [10.226, 4.367, 15.286], [6.156, 7.036, 23.407], [1.07, 5.175, 19.9], [1.097, 6.652, 17.912], [5.012, 7.138, 19.683], [7.789, 8.788, 18.45], [6.431, 7.08, 17.998], [3.494, 1.781, 22.303], [7.306, 1.788, 23.845], [7.627, 0.038, 22.028], [2.557, 5.258, 18.474], [7.303, 8.788, 23.841], [3.494, 5.284, 22.302], [5.094, 10.417, 19.659], [2.375, 7.032, 22.015], [8.745, 8.787, 22.321], [7.062, 2.063, 16.512], [9.039, 7.01, 18.162], [7.435, 5.121, 16.469], [4.902, 0.034, 21.821], [10.123, 1.778, 23.791], [10.154, 0.025, 21.836], [10.376, 6.931, 19.684], [5.216, 3.604, 19.788], [0.466, 6.439, 15.875], [2.727, 3.398, 11.492], [6.507, 10.451, 17.996], [5.121, 4.225, 11.542], [5.035, 5.836, 15.191], [1.29, 8.57, 16.108], [9.768, 8.771, 13.531], [7.639, 4.907, 11.615], [6.775, 6.934, 15.74], [9.058, 4.393, 13.619], [0.024, 2.495, 16.284], [7.838, 8.7, 16.362], [0.229, 10.045, 14.945], [3.574, 1.398, 14.63], [3.772, 1.848, 19.974], [7.205, 0.136, 15.801], [3.375, 5.544, 13.051], [5.598, 3.638, 16.401], [6.234, 1.685, 19.919], [4.205, 4.079, 18.072]]}, "structure_after_r2SCAN": {"cell_angstrom": [10.5, 10.5, 29.0], "elements": "Si O O O O O Si O O O O O Si Si O Si O O O Si O O O Si O Si Si Si O O Si Si O Si Si Si O O O Si Si O Si O O Si O O O O O Si O Si O O O O Si O Si O Si O O O O O O O O O O O O O O O Hf Hf O O O O O Hf Hf Hf Hf O O O O O O O Hf O Hf Hf O Hf O Hf Hf O O O O O Hf O O O O O O Hf O O O Hf O O Hf Hf O Hf O O Hf O Hf Hf O Hf O O O O O O Hf Hf Dy O O O O O O O Lu Lu Dy O Lu Dy O Lu O Dy O O", "tags": "11011111001111111000010010000111011000100000100000101010101000101110011111122212122121211121221121222221222111211212211212111112221221221112221111111111111111111111", "positions_angstrom": [[-0.043, 1.758, 11.585], [8.442, 6.036, 13.898], [5.498, 1.942, 7.724], [5.133, 8.483, 11.922], [5.566, 9.859, 14.268], [3.734, 7.764, 9.886], [2.603, 6.714, 9.392], [9.28, -0.768, 17.887], [8.62, 5.064, 6.625], [3.021, 6.167, 7.931], [3.915, 0.887, 12.248], [8.63, 7.093, 11.512], [5.236, 7.877, 10.43], [7.552, 1.304, 11.734], [2.571, 4.803, 15.705], [6.122, 9.313, 12.874], [6.925, 2.248, 10.52], [2.45, 4.68, 5.722], [6.457, 4.384, 7.953], [3.416, 8.642, 6.186], [3.221, 0.674, 7.364], [8.244, 5.877, 9.186], [1.993, 8.897, 6.981], [6.089, 3.212, 6.902], [6.706, -0.006, 11.949], [8.752, 9.887, 7.247], [2.376, 6.126, 6.416], [6.188, 8.374, 7.736], [5.011, 3.895, 5.899], [3.588, 1.475, 9.774], [3.376, 4.505, 11.619], [2.885, 1.546, 11.262], [9.232, 0.253, 5.947], [7.669, 6.092, 10.675], [8.785, 7.453, 13.115], [0.744, 7.982, 7.508], [3.233, 3.182, 7.717], [9.786, 8.64, 7.419], [1.181, 7.488, 9.061], [7.53, 5.58, 7.74], [8.826, 3.444, 6.526], [0.48, 1.343, 7.565], [0.002, 1.269, 6.005], [3.533, 9.895, 5.155], [2.755, 5.524, 10.505], [3.462, 3.5, 6.118], [7.404, 2.807, 6.054], [4.726, 8.61, 7.119], [8.807, 0.345, 8.566], [3.287, 2.171, 5.211], [9.509, 0.32, 15.264], [3.953, 1.818, 8.266], [1.372, 0.931, 11.57], [2.821, 0.724, 5.758], [10.228, 2.93, 12.639], [9.991, 2.781, 5.598], [6.983, 2.807, 18.042], [9.069, 2.975, 8.068], [6.471, 3.481, 11.513], [6.768, 6.92, 7.318], [9.789, 1.638, 8.625], [0.836, 6.633, 6.578], [3.712, 4.591, 14.563], [7.237, 9.408, 7.073], [4.112, 3.018, 14.426], [10.339, 2.167, 10.015], [7.087, 2.562, 12.846], [3.229, 7.18, 5.504], [1.272, 0.677, 5.244], [6.098, 6.509, 10.605], [9.079, 0.823, 11.776], [6.108, 8.689, 9.327], [9.306, 4.468, 19.738], [4.002, 4.513, 19.803], [9.301, 1.004, 19.796], [10.388, 4.467, 23.407], [2.33, 4.473, 23.446], [7.898, 2.725, 21.638], [2.927, 0.818, 17.891], [1.182, -0.783, 23.026], [7.431, 8.421, 13.414], [10.425, 2.716, 21.449], [2.332, 7.966, 23.446], [6.59, 4.612, 19.605], [5.132, 4.479, 23.388], [10.711, -0.73, 19.298], [3.763, 7.972, 21.911], [10.787, 2.625, 19.347], [2.659, 7.921, 17.808], [1.293, 7.994, 19.311], [5.134, 0.978, 23.389], [4.034, 7.939, 19.813], [10.424, 6.219, 21.45], [5.173, 6.224, 21.429], [3.976, 9.478, 17.845], [1.771, 2.617, 17.582], [9.016, 4.474, 21.934], [4.0, 6.302, 17.792], [9.015, 0.975, 21.933], [1.183, 6.219, 23.028], [7.901, 6.226, 21.638], [6.423, -0.773, 23.021], [5.132, 7.976, 23.385], [8.047, 4.518, 18.114], [1.184, 2.718, 23.028], [2.644, -0.781, 21.628], [5.172, 2.722, 21.433], [1.703, 0.654, 14.872], [9.311, 7.86, 19.756], [6.562, 7.967, 19.52], [6.425, 2.726, 23.021], [9.524, 2.574, 17.726], [4.251, 1.175, 16.459], [7.572, 4.476, 23.451], [1.365, 0.932, 19.531], [2.647, 2.722, 21.631], [10.388, 7.975, 23.405], [7.959, 0.971, 18.12], [1.432, -0.581, 17.489], [2.334, 0.968, 23.446], [10.328, 4.042, 15.183], [6.425, 6.226, 23.018], [1.35, 4.37, 19.504], [1.501, 6.042, 17.747], [5.35, 6.28, 19.322], [8.058, 7.998, 18.105], [6.832, 6.215, 17.687], [3.764, 0.971, 21.914], [7.575, 0.978, 23.456], [7.897, -0.772, 21.639], [2.844, 4.484, 18.019], [7.572, 7.978, 23.452], [3.763, 4.474, 21.913], [5.395, 9.652, 19.287], [2.644, 6.222, 21.626], [9.015, 7.977, 21.932], [7.261, 1.291, 16.154], [9.467, 6.122, 17.661], [7.641, 4.293, 15.888], [5.171, -0.775, 21.432], [10.392, 0.968, 23.402], [10.423, -0.785, 21.447], [10.685, 6.156, 19.344], [5.475, 2.832, 19.398], [0.585, 5.984, 15.803], [2.574, 3.135, 11.473], [6.81, 9.662, 17.654], [4.986, 4.063, 11.434], [5.114, 5.303, 14.953], [1.812, 7.819, 15.93], [10.143, 8.069, 13.717], [7.59, 4.669, 11.507], [6.916, 6.212, 15.51], [8.783, 3.937, 13.842], [0.289, 2.07, 15.882], [8.121, 7.931, 16.054], [0.588, 9.438, 15.212], [3.736, 0.834, 14.385], [4.036, 1.076, 19.599], [7.567, -0.609, 15.437], [3.188, 5.149, 13.091], [5.806, 2.844, 16.022], [6.522, 0.911, 19.529], [4.52, 3.394, 17.687]]}, "notes_on_the_results": {"known_limit": "Where our DFT code holds a lanthanide's 4f shell in the core, it uses pslibrary's PAW files with an added f projector. That projector was set by agreement with VASP, so a repeat in VASP isn't wholly independent. "}, "run_times": ["melt and quench of 2 cells with the learned potential PET-MAD, 64 runs (164 atoms): 3,044 to 5,144 s each on 4 vCPUs (AMD EPYC).", "r²SCAN relaxation in our DFT code, 128 runs (164 atoms): 127 to 1,263 s each on 16 vCPUs (AMD EPYC, Intel Xeon).", "HSE06 single point in our DFT code, 4 runs (164 atoms): 567 to 900 s each on 16 vCPUs (AMD EPYC)."]}